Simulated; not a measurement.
{"formula": "Rb2SrPbCl6", "space_group": "P2_1/c", "property": "orbital make-up of the electronic states", "method": {"name": "r²SCAN+rVV10, with Löwdin's projections of the states", "program": "our DFT code", "known_error": "In our tests on 61 crystals, our DFT code and VASP agreed within 0.05 eV on a centre and 1 point on a share nine times in ten, but another choice of orbitals often changes a share by 10 to 60% of itself, and typically moves a centre by 0.1 eV, or by 0.3 for an early metal's d and 0.7 for a metal's p."}, "notes": ["Our DFT code projects the states on free atoms' orbitals, made orthogonal by Löwdin's method, and our own script averages over energy, so counts and shares are approximate.", "A shell's centre is the mean energy of the middle 80% of its filled states, over all its element's atoms, and its marks are the means around their 10% and 90% points. Its count includes its share of the bonds, so a formally empty shell has one too.", "Energies are from the valence-band top, and states are counted down to −17 eV. A shell may have gaps between its marks, so its centre is a mean and needn't be a level. Weight in a distant band can pull a mark far out, and the centre too.", "The shares of the highest filled and the lowest empty state are means over any states that are degenerate with them. Those within 0.3 eV can differ, since a flatter band nearby can outweigh that state.", "The rest of the states lies in shells that aren't named, such as most elements' outer s, or in no orbital, as between the atoms. Most metals' empty p shells aren't projected on, so their neighbours' counts and shares take in part of that weight.", "The empty d shell of Sr is projected on for the shares, and not for the counts.", "The d shell of Sr is wide enough to take in part of the neighbours' states, so its weight in the filled states can be too high.", "These states are calculated without spin–orbit coupling, which would split Pb 6p and Rb 4p.", "The remaining notes are on the crystal's structure and ground state.", "Without spin–orbit coupling, the gap in r²SCAN+rVV10 of a halide of Tl or Pb is typically about 10% too narrow.", "With spin–orbit coupling a gap in r²SCAN+rVV10 is usually too narrow, so it needn't be nearer the real one than the gap without."], "values": {"filled_shells": {"Rb 4p": {"electrons_per_atom": 6.0, "centre_eV": -8.92, "lower_mark_eV": -9.0, "upper_mark_eV": -8.9}, "Pb 6s": {"electrons_per_atom": 2.0, "centre_eV": -5.57, "lower_mark_eV": -7.3, "upper_mark_eV": -0.1}, "Pb 6p": {"electrons_per_atom": 1.2, "centre_eV": null, "lower_mark_eV": null, "upper_mark_eV": -2.2}, "Cl 3p": {"electrons_per_atom": 5.7, "centre_eV": -1.48, "lower_mark_eV": -2.5, "upper_mark_eV": -0.9}}, "shares_within_0.3_eV_of_the_valence_band_top_percent": {"Cl 3p": 75, "Pb 6s": 20, "Sr 4d": 2, "the rest": 2}, "shares_within_0.3_eV_of_the_conduction_band_bottom_percent": {"Pb 6p": 62, "Cl 3p": 10, "Sr 4d": 7, "the rest": 21}, "shares_of_the_highest_filled_state_percent": {"Cl 3p": 77, "Pb 6s": 21, "the rest": 2}, "shares_of_the_lowest_empty_state_percent": {"Pb 6p": 59, "Sr 4d": 8, "Cl 3p": 8, "the rest": 25}}, "structure": {"cell": {"a": 7.468, "b": 8.01, "c": 13.151, "beta": 124.21}, "sites": [["Rb", "4e", 0.2787, 0.0786, 0.7505], ["Sr", "2a", 0, 0, 0], ["Pb", "2d", 0.5, 0, 0.5], ["Cl", "4e", 0.1385, 0.0347, 0.25], ["Cl", "4e", 0.2435, 0.6965, 0.0563], ["Cl", "4e", 0.3674, 0.1947, 0.0557]], "relaxed_in": "r²SCAN+rVV10", "starting_structure": "a calculated one from the Alexandria database"}, "ground_state": {"method": "r²SCAN+rVV10", "program": "our DFT code", "energy_above_hull_meV_per_atom": 35, "magnetic_order": "none"}, "notes_on_the_results": {"notes": ["Part of Pb 6p lies far down, among the s bands, which pull its lower mark down to −13.7 eV, and can pull its centre too, which comes out at −4.30 eV, so neither is given as a value.", "The highest energy at which Rb 4p holds most of the states is −8.86 eV, and the next band begins 2.25 eV above that."]}, "run_times": {"this_property": ["Our DFT code, r²SCAN+rVV10 single point with density of states, 2 runs (20 atoms, 36 k-points, 280-point k-mesh for the density of states): 49 to 54 s each on 16 vCPUs.", "Of these, the runs added for the analysis of the shells (methods run: r²SCAN+rVV10) used 13 vCPU-minutes.", "Of these, the runs added for the analysis of the band edges (methods run: r²SCAN+rVV10) used 14 vCPU-minutes.", "A calculation may also rest on runs that weren't added for it."]}}